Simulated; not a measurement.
{"formula": "BaLa2MnS5", "space_group": "I4/mcm", "property": "infrared spectrum", "method": {"name": "r²SCAN, from the harmonic vibrations at Γ and the Born charges, with those charges from Berry phases, and with the electronic permittivity in HSE06", "program": "dft", "known_error": "In our tests of r²SCAN on 200 measured infrared and Raman lines of 41 crystals, half of the frequencies were within 1.6% and nine in ten within 7%, soft ones worst, but no intensity was compared with a measurement; none of those tests was on a magnet."}, "notes": ["By symmetry, the optical modes are 3A1g + 2B1g + 4B2g + 6Eg, seen in Raman spectra alone; 5A2u + 8Eu, seen in infrared spectra alone; and 2A1u + 3A2g + 3B1u + B2u, seen in neither.", "The lines are at their harmonic, transverse frequencies. Stability away from Γ wasn't calculated. Intensities are areas, averaged over directions and for a mole of the formula as it's written. A relative one has the largest as 100, and is null where symmetry forbids the line. Brackets give the direction of the field that is absorbed. Only the main shares of the kinetic energy are given. A line with no motion named may still stretch bonds.", "The remaining notes are on the crystal's structure and ground state.", "r²SCAN can choose the wrong magnetic order, or give one to a crystal that really has none."], "caution": "Some of these results are doubtful; see the notes after them.", "values": {"infrared_active_lines": 13, "strongest_line_cm-1": 126, "its_intensity_km_per_mol": 944, "total_intensity_km_per_mol": 4436, "highest_polar_longitudinal_frequency_cm-1": 402, "lines": [{"frequency_cm-1": 58, "symmetry": "A2g", "relative_intensity": null, "raman_active": false, "kinetic_energy": "Ba 92%"}, {"frequency_cm-1": 65, "symmetry": "Eg", "relative_intensity": null, "raman_active": true, "kinetic_energy": "Ba 69%, La 29%"}, {"frequency_cm-1": 70, "symmetry": "A2u (∥ c)", "relative_intensity": 15, "raman_active": false, "kinetic_energy": "Ba 76%"}, {"frequency_cm-1": 72, "symmetry": "B1g", "relative_intensity": null, "raman_active": true, "kinetic_energy": "La 99%"}, {"frequency_cm-1": 73, "symmetry": "Eg", "relative_intensity": null, "raman_active": true, "kinetic_energy": "La 43%, Ba 25%, Mn 24%"}, {"frequency_cm-1": 74, "symmetry": "Eu (⊥ c)", "relative_intensity": 2, "raman_active": false, "kinetic_energy": "Ba 74%, La 23%"}, {"frequency_cm-1": 89, "symmetry": "B1u", "relative_intensity": null, "raman_active": false, "kinetic_energy": "La 99%"}, {"frequency_cm-1": 91, "symmetry": "A1u", "relative_intensity": null, "raman_active": false, "kinetic_energy": "S 100%"}, {"frequency_cm-1": 99, "symmetry": "Eu (⊥ c)", "relative_intensity": 6, "raman_active": false, "kinetic_energy": "La 77%"}, {"frequency_cm-1": 117, "symmetry": "B2u", "relative_intensity": null, "raman_active": false, "kinetic_energy": "S 100%", "motion": "turns MnS₄ groups"}, {"frequency_cm-1": 119, "symmetry": "Eg", "relative_intensity": null, "raman_active": true, "kinetic_energy": "S 75%, Mn 15%", "motion": "turns MnS₄ groups"}, {"frequency_cm-1": 119, "symmetry": "A2g", "relative_intensity": null, "raman_active": false, "kinetic_energy": "La 64%, S 31%", "motion": "stretches La–S"}, {"frequency_cm-1": 124, "symmetry": "A1g", "relative_intensity": null, "raman_active": true, "kinetic_energy": "La 99%"}, {"frequency_cm-1": 125, "symmetry": "Eu (⊥ c)", "relative_intensity": 86, "raman_active": false, "kinetic_energy": "S 84%", "motion": "stretches La–S"}, {"frequency_cm-1": 126, "symmetry": "Eu (⊥ c)", "relative_intensity": 100, "raman_active": false, "kinetic_energy": "S 67%, La 20%", "motion": "stretches La–S"}, {"frequency_cm-1": 127, "symmetry": "B2g", "relative_intensity": null, "raman_active": true, "kinetic_energy": "La 50%, Mn 32%, S 18%"}, {"frequency_cm-1": 138, "symmetry": "A2u (∥ c)", "relative_intensity": 22, "raman_active": false, "kinetic_energy": "S 94%", "motion": "stretches La–S"}, {"frequency_cm-1": 146, "symmetry": "B1g", "relative_intensity": null, "raman_active": true, "kinetic_energy": "S 99%", "motion": "bends MnS₄ groups"}, {"frequency_cm-1": 147, "symmetry": "Eg", "relative_intensity": null, "raman_active": true, "kinetic_energy": "S 73%, Mn 15%", "motion": "shifts MnS₄ groups"}, {"frequency_cm-1": 153, "symmetry": "B1u", "relative_intensity": null, "raman_active": false, "kinetic_energy": "S 99%", "motion": "bends MnS₄ groups"}, {"frequency_cm-1": 155, "symmetry": "A2u (∥ c)", "relative_intensity": 56, "raman_active": false, "kinetic_energy": "S 77%"}, {"frequency_cm-1": 156, "symmetry": "A2g", "relative_intensity": null, "raman_active": false, "kinetic_energy": "S 69%, La 28%", "motion": "turns MnS₄ groups"}, {"frequency_cm-1": 158, "symmetry": "Eu (⊥ c)", "relative_intensity": 0, "raman_active": false, "kinetic_energy": "Mn 45%, S 31%, La 23%"}, {"frequency_cm-1": 175, "symmetry": "Eg", "relative_intensity": null, "raman_active": true, "kinetic_energy": "S 63%, Mn 26%", "motion": "bends MnS₄ groups"}, {"frequency_cm-1": 189, "symmetry": "B2g", "relative_intensity": null, "raman_active": true, "kinetic_energy": "S 58%, La 32%", "motion": "shifts MnS₄ groups"}, {"frequency_cm-1": 197, "symmetry": "A2u (∥ c)", "relative_intensity": 4, "raman_active": false, "kinetic_energy": "Mn 52%, La 29%, S 18%"}, {"frequency_cm-1": 205, "symmetry": "Eu (⊥ c)", "relative_intensity": 55, "raman_active": false, "kinetic_energy": "S 96%", "motion": "stretches La–S"}, {"frequency_cm-1": 207, "symmetry": "A1g", "relative_intensity": null, "raman_active": true, "kinetic_energy": "S 100%", "motion": "bends MnS₄ groups"}, {"frequency_cm-1": 209, "symmetry": "A1u", "relative_intensity": null, "raman_active": false, "kinetic_energy": "S 100%"}, {"frequency_cm-1": 213, "symmetry": "B2g", "relative_intensity": null, "raman_active": true, "kinetic_energy": "S 47%, Mn 35%, La 18%", "motion": "bends MnS₄ groups"}, {"frequency_cm-1": 241, "symmetry": "Eu (⊥ c)", "relative_intensity": 0, "raman_active": false, "kinetic_energy": "S 97%", "motion": "stretches La–S"}, {"frequency_cm-1": 331, "symmetry": "Eg", "relative_intensity": null, "raman_active": true, "kinetic_energy": "S 80%, Mn 19%", "motion": "stretches Mn–S antisymmetrically"}, {"frequency_cm-1": 353, "symmetry": "B1u", "relative_intensity": null, "raman_active": false, "kinetic_energy": "S 99%", "motion": "stretches Mn–S symmetrically"}, {"frequency_cm-1": 355, "symmetry": "Eu (⊥ c)", "relative_intensity": 59, "raman_active": false, "kinetic_energy": "S 85%", "motion": "stretches Mn–S antisymmetrically"}, {"frequency_cm-1": 361, "symmetry": "A1g", "relative_intensity": null, "raman_active": true, "kinetic_energy": "S 99%", "motion": "stretches Mn–S symmetrically"}, {"frequency_cm-1": 363, "symmetry": "A2u (∥ c)", "relative_intensity": 66, "raman_active": false, "kinetic_energy": "S 73%, Mn 26%", "motion": "stretches Mn–S antisymmetrically"}, {"frequency_cm-1": 375, "symmetry": "B2g", "relative_intensity": null, "raman_active": true, "kinetic_energy": "S 78%, Mn 22%", "motion": "stretches Mn–S antisymmetrically"}]}, "structure": {"cell": {"a": 8.023, "c": 13.817}, "sites": [["Ba", "4a", 0, 0, 0.25], ["La", "8h", 0.1627, 0.6627, 0], ["Mn", "4b", 0, 0.5, 0.25], ["S", "4c", 0, 0, 0], ["S", "16l", 0.1514, 0.6514, 0.3646]], "relaxed_in": "r²SCAN", "starting_structure": "a measured one from the Crystallography Open Database"}, "ground_state": {"method": "r²SCAN", "program": "dft", "energy_above_hull_meV_per_atom": 0, "magnetic_order": "antiferromagnetic"}, "notes_on_the_results": {"notes": ["The field's k-mesh was a little too coarse. So HSE06's response is corrected by half of the change that PBEsol+U shows from that mesh to a converged one, since HSE06's electronic permittivity changed by about that share in our tests. Uncorrected, the mean electronic permittivity is 5.98. In our tests HSE06's electronic permittivity was 5% below the measured one in MnO, and 7 to 25% below PBEsol+U's in four oxides.", "The second strongest line, at 125 cm⁻¹, is 86% as strong as the strongest, so a small error could make them change places.", "The Born charges, as means over directions and each element's atoms, are 2.85 for Ba, 4.23 for La, 1.83 for Mn and −2.63 for S.", "The remaining notes are on the crystal's structure and ground state.", "Without a U, the gap in r²SCAN of a compound with moments on an open d shell can be several times too narrow."]}, "run_times": {"this_property": ["r²SCAN finite-difference Γ-point phonons with their ground state (18 atoms, 32 k-points, spin-polarised): 3.9 min on 16 vCPUs (AMD EPYC).", "r²SCAN single point with Berry-phase polarisation (18 atoms, 4×4×4 k-mesh, spin-polarised): 80 s on 4 vCPUs (AMD EPYC).", "r²SCAN single point with Berry-phase polarisation, 13 runs (18 atoms, 4×4×4 k-mesh, spin-polarised): 47 s to 2.2 min each on 16 vCPUs, summing to 17 min.", "HSE06 single point (18 atoms, 16 k-points, spin-polarised): 2.3 min on 16 vCPUs (AMD EPYC).", "HSE06 DFPT permittivity and Born charges with their ground state (18 atoms, 16 k-points, spin-polarised): 19 min on 32 vCPUs (Intel Xeon).", "PBEsol+U single point, 2 runs (18 atoms, spin-polarised): 32 s (3×3×3 k-mesh) and 34 s (5×5×5 k-mesh) on 4 vCPUs.", "PBEsol+U single point with band energies, 2 runs (18 atoms, 5×5×5 k-mesh, spin-polarised): 16 s (bands at 14 k-points) and 24 s (bands at 37 k-points) on 16 vCPUs (AMD EPYC).", "PBEsol+U DFPT permittivity and Born charges with their ground state, 2 runs (18 atoms, spin-polarised): 58 s (16 k-points) and 5.5 min (75 k-points, 144-point k-mesh for the field's response in a reduced basis) on 16 vCPUs (AMD EPYC).", "Together these used 19 vCPU-hours."]}}